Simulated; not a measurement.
{"material": "amorphous Be₂P₂O₇ on 4H-SiC", "family": "amorphous insulators on GaN and silicon carbide", "design": {"channel": "4H-SiC", "host": "P", "guest": "Be", "share": 0.5, "nitrogen": 0}, "what": "one periodic stack of amorphous Be₂P₂O₇ and 4H-SiC(0001), with two interfaces", "formula": "Be20C120H24O82P20Si120", "method": "Quenched from the melt with the learned potential PET-MAD, and partly relaxed in r²SCAN with the channel's inner planes held. The barriers use this stack's line-up, HSE06 edges for the channel, and dielectric-dependent PBE0 edges for the vibrating glass. The channel is two mirrored halves, whose backs are capped with hydrogen and face each other across a gap.", "check_against_measurements": {"summary": "Barriers for holes were compared with 18 photoemission values from three groups, mostly of simple oxides on GaN. A change of insulator within one group's values was 0.63 eV off, against 1.03 eV for predicting no change, but among the metal oxides alone it was hardly better than predicting no change. Barriers for electrons failed the same check (1.6 eV off, no better than no change), and oxynitrides, the interface's own dipole and the other properties are unchecked.", "properties": {"barrier for holes": {"bar": "missed, with an error in a change of 0.63 eV, where 0.5 was allowed and predicting no change gives 1.03", "least_change_taken_as_resolved": "0.65 eV"}}, "failed": {"barrier for electrons": "an error in a change of 1.63 eV, against a bar of 0.50 and 1.60 for predicting no change"}}, "known_limit": "Against 12 measured cases on GaN and SiC, ten of this method's conduction edges were within about 0.8 eV, as often high as low. MgO's was about 3 eV too low, and that of an oxide of Al and Ti 1.5 eV too high. So a change in the barrier for electrons between insulators was no better than predicting none.", "caveats": ["By our own rule, a cell is partly crystallised if its cations' strongest Bragg peak is over half a perfect crystal's. Glassy ones have 0.15 to 0.4 of it, and some lie between.", "The hybrid's gaps of these glasses can miss those of real films by about 2 eV either way. Silica's is 9.9 eV against a measured 8.9 (Afanas'ev and Stesmans, 2000), and MgO's barriers on GaN are 2.3 eV for holes and 0.1 for electrons, against a measured 1.2 and 2.8 (Supardan and colleagues, 2019)."], "quench_ps": 14.1, "partly_crystallised": false, "strongest_bragg_peak_of_the_cations": 0.251, "barriers_ev": {"electrons": 3.485, "holes": 3.005}, "r2scan_gap_at_one_k_point_ev": 1.991, "largest_force_left_ev_angstrom": 0.067, "structure_from_learned_potential": {"lattice_angstrom": [[9.228, 5.328, 0.0], [-9.228, 5.328, 0.0], [0.0, 0.0, 45.538]], "sites_fractional": [["Si", 0.0112, 0.5105, 0.603], ["Si", 0.1779, 0.8456, 0.6021], ["Si", 0.0035, 0.9998, 0.605], ["Si", 0.1752, 0.3332, 0.6029], ["Si", 0.3346, 0.6683, 0.6018], ["Si", 0.3386, 0.1719, 0.599], ["Si", 0.5033, 0.4997, 0.6022], ["Si", 0.6675, 0.8375, 0.6029], ["Si", 0.5049, 0.0143, 0.6025], ["Si", 0.6701, 0.3394, 0.5991], ["Si", 0.8337, 0.6691, 0.6027], ["Si", 0.8322, 0.1737, 0.603], ["C", 0.1724, 0.6743, 0.588], ["C", 0.3393, 0.0064, 0.5864], ["C", 0.1665, 0.1657, 0.588], ["C", 0.3376, 0.5025, 0.5885], ["C", 0.5015, 0.8399, 0.59], ["C", 0.5039, 0.3385, 0.5859], ["C", 0.6674, 0.6703, 0.5887], ["C", 0.8366, 0.005, 0.5904], ["C", 0.6703, 0.1722, 0.5866], ["C", 0.8412, 0.5064, 0.5885], ["C", 0.003, 0.835, 0.5895], ["C", 0.0064, 0.3382, 0.5905], ["Si", 0.1673, 0.668, 0.5466], ["Si", 0.3344, 0.0008, 0.5459], ["Si", 0.1656, 0.1658, 0.5467], ["Si", 0.3341, 0.5001, 0.5468], ["Si", 0.5001, 0.8346, 0.5472], ["Si", 0.5004, 0.3342, 0.5455], ["Si", 0.6665, 0.6673, 0.5469], ["Si", 0.8341, 0.0008, 0.5476], ["Si", 0.6668, 0.167, 0.546], ["Si", 0.8355, 0.5016, 0.5467], ["Si", 0.0005, 0.8337, 0.5473], ["Si", 0.0011, 0.3341, 0.5474], ["C", 0.1667, 0.5, 0.5328], ["C", 0.3333, 0.8333, 0.5328], ["C", 0.1667, 1.0, 0.5328], ["C", 0.3333, 0.3333, 0.5328], ["C", 0.5, 0.6667, 0.5328], ["C", 0.5, 0.1667, 0.5328], ["C", 0.6667, 0.5, 0.5328], ["C", 0.8333, 0.8333, 0.5328], ["C", 0.6667, 1.0, 0.5328], ["C", 0.8333, 0.3333, 0.5328], ["C", 0.0, 0.6667, 0.5328], ["C", 0.0, 0.1667, 0.5328], ["Si", 0.1667, 0.5, 0.4912], ["Si", 0.3333, 0.8333, 0.4912], ["Si", 0.1667, 1.0, 0.4912], ["Si", 0.3333, 0.3333, 0.4912], ["Si", 0.5, 0.6667, 0.4912], ["Si", 0.5, 0.1667, 0.4912], ["Si", 0.6667, 0.5, 0.4912], ["Si", 0.8333, 0.8333, 0.4912], ["Si", 0.6667, 1.0, 0.4912], ["Si", 0.8333, 0.3333, 0.4912], ["Si", 0.0, 0.6667, 0.4912], ["Si", 0.0, 0.1667, 0.4912], ["C", 0.1667, 0.6667, 0.4774], ["C", 0.3333, 0.0, 0.4774], ["C", 0.1667, 0.1667, 0.4774], ["C", 0.3333, 0.5, 0.4774], ["C", 0.5, 0.8333, 0.4774], ["C", 0.5, 0.3333, 0.4774], ["C", 0.6667, 0.6667, 0.4774], ["C", 0.8333, 0.0, 0.4774], ["C", 0.6667, 0.1667, 0.4774], ["C", 0.8333, 0.5, 0.4774], ["C", 0.0, 0.8333, 0.4774], ["C", 0.0, 0.3333, 0.4774], ["Si", 0.1667, 0.6667, 0.4359], ["Si", 0.3333, 0.0, 0.4359], ["Si", 0.1667, 0.1667, 0.4359], ["Si", 0.3333, 0.5, 0.4359], ["Si", 0.5, 0.8333, 0.4359], ["Si", 0.5, 0.3333, 0.4359], ["Si", 0.6667, 0.6667, 0.4359], ["Si", 0.8333, 0.0, 0.4359], ["Si", 0.6667, 0.1667, 0.4359], ["Si", 0.8333, 0.5, 0.4359], ["Si", 0.0, 0.8333, 0.4359], ["Si", 0.0, 0.3333, 0.4359], ["C", 1.0, 0.5, 0.4222], ["C", 0.1667, 0.8333, 0.4222], ["C", 0.0, 0.0, 0.4222], ["C", 0.1667, 0.3333, 0.4222], ["C", 0.3333, 0.6667, 0.4222], ["C", 0.3333, 0.1667, 0.4222], ["C", 0.5, 0.5, 0.4222], ["C", 0.6667, 0.8333, 0.4222], ["C", 0.5, 1.0, 0.4222], ["C", 0.6667, 0.3333, 0.4222], ["C", 0.8333, 0.6667, 0.4222], ["C", 0.8333, 0.1667, 0.4222], ["Si", 1.0, 0.5, 0.3806], ["Si", 0.1667, 0.8333, 0.3806], ["Si", 0.0, 0.0, 0.3806], ["Si", 0.1667, 0.3333, 0.3806], ["Si", 0.3333, 0.6667, 0.3806], ["Si", 0.3333, 0.1667, 0.3806], ["Si", 0.5, 0.5, 0.3806], ["Si", 0.6667, 0.8333, 0.3806], ["Si", 0.5, 1.0, 0.3806], ["Si", 0.6667, 0.3333, 0.3806], ["Si", 0.8333, 0.6667, 0.3806], ["Si", 0.8333, 0.1667, 0.3806], ["C", 0.1667, 0.6667, 0.3668], ["C", 0.3333, 0.0, 0.3668], ["C", 0.1667, 0.1667, 0.3668], ["C", 0.3333, 0.5, 0.3668], ["C", 0.5, 0.8333, 0.3668], ["C", 0.5, 0.3333, 0.3668], ["C", 0.6667, 0.6667, 0.3668], ["C", 0.8333, 0.0, 0.3668], ["C", 0.6667, 0.1667, 0.3668], ["C", 0.8333, 0.5, 0.3668], ["C", 0.0, 0.8333, 0.3668], ["C", 0.0, 0.3333, 0.3668], ["H", 0.1667, 0.6667, 0.3433], ["H", 0.3333, 0.0, 0.3433], ["H", 0.1667, 0.1667, 0.3433], ["H", 0.3333, 0.5, 0.3433], ["H", 0.5, 0.8333, 0.3433], ["H", 0.5, 0.3333, 0.3433], ["H", 0.6667, 0.6667, 0.3433], ["H", 0.8333, 0.0, 0.3433], ["H", 0.6667, 0.1667, 0.3433], ["H", 0.8333, 0.5, 0.3433], ["H", 0.0, 0.8333, 0.3433], ["H", 0.0, 0.3333, 0.3433], ["Si", 0.0058, 0.5098, 0.9973], ["Si", 0.164, 0.8408, 0.0012], ["Si", 0.9983, 0.0035, 0.0027], ["Si", 0.1656, 0.3357, 0.9989], ["Si", 0.3371, 0.6685, 0.0007], ["Si", 0.3244, 0.1639, 0.0009], ["Si", 0.4974, 0.5043, 0.0016], ["Si", 0.6629, 0.8336, 0.0037], ["Si", 0.4921, 0.9906, 0.9976], ["Si", 0.6598, 0.3291, 0.9984], ["Si", 0.8288, 0.6688, 0.0018], ["Si", 0.8292, 0.1668, 0.9995], ["C", 0.1676, 0.6729, 0.0129], ["C", 0.3325, 0.0023, 0.014], ["C", 0.1638, 0.1689, 0.0152], ["C", 0.3313, 0.4994, 0.0146], ["C", 0.5, 0.8352, 0.0156], ["C", 0.4958, 0.3334, 0.012], ["C", 0.6642, 0.6667, 0.0161], ["C", 0.8313, 0.0026, 0.0141], ["C", 0.661, 0.1645, 0.012], ["C", 0.8306, 0.4994, 0.0111], ["C", 0.9946, 0.8331, 0.015], ["C", 0.9967, 0.337, 0.0119], ["Si", 0.1667, 0.6677, 0.0548], ["Si", 0.3335, 0.0001, 0.0553], ["Si", 0.1666, 0.1674, 0.0559], ["Si", 0.333, 0.4997, 0.0555], ["Si", 0.4997, 0.8339, 0.056], ["Si", 0.4991, 0.333, 0.055], ["Si", 0.666, 0.6665, 0.0566], ["Si", 0.8332, 0.0012, 0.0559], ["Si", 0.6654, 0.1661, 0.0545], ["Si", 0.8331, 0.4993, 0.0546], ["Si", 0.9991, 0.8331, 0.0561], ["Si", 0.9995, 0.3345, 0.0544], ["C", 0.1667, 0.5, 0.069], ["C", 0.3333, 0.8333, 0.069], ["C", 0.1667, 1.0, 0.069], ["C", 0.3333, 0.3333, 0.069], ["C", 0.5, 0.6667, 0.069], ["C", 0.5, 0.1667, 0.069], ["C", 0.6667, 0.5, 0.069], ["C", 0.8333, 0.8333, 0.069], ["C", 0.6667, 1.0, 0.069], ["C", 0.8333, 0.3333, 0.069], ["C", 0.0, 0.6667, 0.069], ["C", 0.0, 0.1667, 0.069], ["Si", 0.1667, 0.5, 0.1106], ["Si", 0.3333, 0.8333, 0.1106], ["Si", 0.1667, 1.0, 0.1106], ["Si", 0.3333, 0.3333, 0.1106], ["Si", 0.5, 0.6667, 0.1106], ["Si", 0.5, 0.1667, 0.1106], ["Si", 0.6667, 0.5, 0.1106], ["Si", 0.8333, 0.8333, 0.1106], ["Si", 0.6667, 1.0, 0.1106], ["Si", 0.8333, 0.3333, 0.1106], ["Si", 0.0, 0.6667, 0.1106], ["Si", 0.0, 0.1667, 0.1106], ["C", 0.1667, 0.6667, 0.1244], ["C", 0.3333, 0.0, 0.1244], ["C", 0.1667, 0.1667, 0.1244], ["C", 0.3333, 0.5, 0.1244], ["C", 0.5, 0.8333, 0.1244], ["C", 0.5, 0.3333, 0.1244], ["C", 0.6667, 0.6667, 0.1244], ["C", 0.8333, 0.0, 0.1244], ["C", 0.6667, 0.1667, 0.1244], ["C", 0.8333, 0.5, 0.1244], ["C", 0.0, 0.8333, 0.1244], ["C", 0.0, 0.3333, 0.1244], ["Si", 0.1667, 0.6667, 0.1659], ["Si", 0.3333, 0.0, 0.1659], ["Si", 0.1667, 0.1667, 0.1659], ["Si", 0.3333, 0.5, 0.1659], ["Si", 0.5, 0.8333, 0.1659], ["Si", 0.5, 0.3333, 0.1659], ["Si", 0.6667, 0.6667, 0.1659], ["Si", 0.8333, 0.0, 0.1659], ["Si", 0.6667, 0.1667, 0.1659], ["Si", 0.8333, 0.5, 0.1659], ["Si", 0.0, 0.8333, 0.1659], ["Si", 0.0, 0.3333, 0.1659], ["C", 1.0, 0.5, 0.1796], ["C", 0.1667, 0.8333, 0.1796], ["C", 0.0, 0.0, 0.1796], ["C", 0.1667, 0.3333, 0.1796], ["C", 0.3333, 0.6667, 0.1796], ["C", 0.3333, 0.1667, 0.1796], ["C", 0.5, 0.5, 0.1796], ["C", 0.6667, 0.8333, 0.1796], ["C", 0.5, 1.0, 0.1796], ["C", 0.6667, 0.3333, 0.1796], ["C", 0.8333, 0.6667, 0.1796], ["C", 0.8333, 0.1667, 0.1796], ["Si", 1.0, 0.5, 0.2212], ["Si", 0.1667, 0.8333, 0.2212], ["Si", 0.0, 0.0, 0.2212], ["Si", 0.1667, 0.3333, 0.2212], ["Si", 0.3333, 0.6667, 0.2212], ["Si", 0.3333, 0.1667, 0.2212], ["Si", 0.5, 0.5, 0.2212], ["Si", 0.6667, 0.8333, 0.2212], ["Si", 0.5, 1.0, 0.2212], ["Si", 0.6667, 0.3333, 0.2212], ["Si", 0.8333, 0.6667, 0.2212], ["Si", 0.8333, 0.1667, 0.2212], ["C", 0.1667, 0.6667, 0.235], ["C", 0.3333, 0.0, 0.235], ["C", 0.1667, 0.1667, 0.235], ["C", 0.3333, 0.5, 0.235], ["C", 0.5, 0.8333, 0.235], ["C", 0.5, 0.3333, 0.235], ["C", 0.6667, 0.6667, 0.235], ["C", 0.8333, 0.0, 0.235], ["C", 0.6667, 0.1667, 0.235], ["C", 0.8333, 0.5, 0.235], ["C", 0.0, 0.8333, 0.235], ["C", 0.0, 0.3333, 0.235], ["H", 0.1667, 0.6667, 0.2585], ["H", 0.3333, 0.0, 0.2585], ["H", 0.1667, 0.1667, 0.2585], ["H", 0.3333, 0.5, 0.2585], ["H", 0.5, 0.8333, 0.2585], ["H", 0.5, 0.3333, 0.2585], ["H", 0.6667, 0.6667, 0.2585], ["H", 0.8333, 0.0, 0.2585], ["H", 0.6667, 0.1667, 0.2585], ["H", 0.8333, 0.5, 0.2585], ["H", 0.0, 0.8333, 0.2585], ["H", 0.0, 0.3333, 0.2585], ["O", 0.1322, 0.0086, 0.9198], ["O", 0.6716, 0.4579, 0.6829], ["O", 0.4568, 0.0562, 0.7671], ["P", 0.7715, 0.4117, 0.6964], ["Be", 0.7594, 0.9751, 0.8805], ["P", 0.1478, 0.0093, 0.9516], ["O", 0.0001, 0.4067, 0.8678], ["O", 0.6811, 0.0217, 0.7576], ["P", 0.7722, 0.5448, 0.7464], ["O", 0.0444, 0.5356, 0.6395], ["O", 0.0078, 0.02, 0.8189], ["O", 0.8274, 0.5883, 0.8645], ["Be", 0.1722, 0.8421, 0.6712], ["Be", 0.1308, 0.6594, 0.8158], ["O", 0.9289, 0.5239, 0.6988], ["O", 0.3601, 0.6707, 0.9668], ["O", 0.8267, 0.8715, 0.6797], ["P", 0.5862, 0.4263, 0.7964], ["O", 0.6455, 0.525, 0.7664], ["O", 0.2903, 0.1406, 0.9646], ["O", 0.1087, 0.1343, 0.8683], ["O", 0.8049, 0.678, 0.9646], ["O", 0.5051, 0.4708, 0.6381], ["O", 0.6701, 0.8147, 0.9671], ["Be", 0.3545, 0.3178, 0.6507], ["O", 0.8164, 0.664, 0.7249], ["O", 0.759, 0.8744, 0.7928], ["Be", 0.6652, 0.2075, 0.6492], ["Be", 0.911, 0.8738, 0.8018], ["Be", 0.9089, 0.8032, 0.659], ["O", 0.8, 0.186, 0.6378], ["O", 0.9981, 0.9758, 0.6405], ["O", 0.2558, 0.4386, 0.8599], ["P", 0.6672, 0.6799, 0.9541], ["O", 0.1696, 0.3345, 0.9647], ["O", 0.8084, 0.1395, 0.9635], ["Be", 0.5244, 0.7803, 0.7197], ["P", 0.1855, 0.5966, 0.6602], ["Be", 0.8518, 0.5344, 0.8947], ["O", 0.4738, 0.5613, 0.8876], ["O", 0.6374, 0.3138, 0.9615], ["O", 0.807, 0.6558, 0.6385], ["P", 0.6538, 0.8669, 0.7711], ["P", 0.1077, 0.6069, 0.9304], ["Be", 0.1458, 0.3604, 0.9318], ["O", 0.6147, 0.7637, 0.7456], ["O", 0.65, 0.8118, 0.8752], ["O", 0.1698, 0.4723, 0.6786], ["O", 0.5743, 0.218, 0.8634], ["O", 0.7166, 0.4273, 0.8105], ["O", 0.0013, 0.8572, 0.8732], ["O", 0.9815, 0.1832, 0.6761], ["O", 0.8536, 0.0635, 0.8557], ["P", 0.1018, 0.4148, 0.8455], ["P", 0.5559, 0.7183, 0.8996], ["O", 0.415, 0.3257, 0.8721], ["O", 0.0937, 0.768, 0.7337], ["P", 0.9553, 0.737, 0.8514], ["O", 0.2316, 0.7595, 0.9333], ["O", 0.7523, 0.0131, 0.9136], ["O", 0.6522, 0.8323, 0.6391], ["O", 0.6707, 0.3476, 0.635], ["P", 0.0041, 0.1118, 0.8435], ["P", 0.8292, 0.1559, 0.9295], ["O", 0.2056, 0.3263, 0.6382], ["Be", 0.3551, 0.0435, 0.649], ["P", 0.4442, 0.1914, 0.8789], ["P", 0.2655, 0.1301, 0.6999], ["Be", 0.12, 0.3182, 0.6673], ["O", 0.1528, 0.731, 0.7855], ["O", 0.1436, 0.8747, 0.9662], ["O", 0.2652, 0.3433, 0.9122], ["O", 0.3059, 0.0246, 0.6829], ["O", 0.6707, 0.6967, 0.9209], ["O", 0.4593, 0.2875, 0.7851], ["P", 0.6436, 0.3034, 0.9276], ["P", 0.3357, 0.4049, 0.8838], ["O", 0.0146, 0.7882, 0.6789], ["O", 0.9913, 0.6074, 0.9113], ["O", 0.329, 0.2777, 0.6842], ["O", 0.6986, 0.0098, 0.6815], ["O", 0.1565, 0.5318, 0.8222], ["O", 0.0561, 0.2672, 0.8287], ["Be", 0.9894, 0.0392, 0.6761], ["O", 0.347, 0.1774, 0.6348], ["O", 0.4732, 0.7679, 0.917], ["O", 0.9827, 0.2423, 0.9218], ["O", 0.4727, 0.9574, 0.9633], ["O", 0.7412, 0.2638, 0.6841], ["O", 0.3021, 0.055, 0.8772], ["O", 0.2155, 0.723, 0.6791], ["O", 0.534, 0.5371, 0.9647], ["Be", 0.3875, 0.7983, 0.9454], ["O", 0.9976, 0.8467, 0.7766], ["O", 0.8569, 0.7352, 0.8256], ["O", 0.5538, 0.7461, 0.689], ["O", 0.7385, 0.2343, 0.9207], ["O", 0.0178, 0.538, 0.9617], ["Be", 0.9741, 0.6977, 0.707], ["O", 0.4996, 0.8457, 0.7839], ["P", 0.0479, 0.7461, 0.7652], ["Be", 0.7276, 0.559, 0.8318], ["Be", 0.8302, 0.1635, 0.6721], ["O", 0.3311, 0.1585, 0.7309], ["O", 0.3166, 0.6496, 0.6379], ["Be", 0.4116, 0.1743, 0.759], ["O", 0.2186, 0.8835, 0.6368], ["O", 0.5106, 0.0575, 0.6381], ["O", 0.4865, 0.2103, 0.9156], ["O", 0.0797, 0.7189, 0.8412], ["O", 0.4458, 0.8669, 0.73], ["O", 0.1606, 0.507, 0.9213], ["O", 0.1024, 0.0569, 0.7009], ["Be", 0.6626, 0.4886, 0.6499], ["Be", 0.1356, 0.0124, 0.8834], ["O", 0.0137, 0.0102, 0.9664], ["P", 0.5048, 0.9542, 0.7578], ["P", 0.6823, 0.866, 0.6726], ["O", 0.7117, 0.4501, 0.9139], ["O", 0.9037, 0.5793, 0.7669], ["O", 0.5632, 0.5197, 0.8189], ["O", 0.7189, 0.391, 0.7317]]}, "structure_after_r2scan": {"lattice_angstrom": [[9.228, 5.328, 0.0], [-9.228, 5.328, 0.0], [0.0, 0.0, 45.538]], "sites_fractional": [["Si", 0.0084, 0.507, 0.6024], ["Si", 0.1751, 0.8417, 0.6016], ["Si", 0.001, 0.996, 0.6048], ["Si", 0.173, 0.3297, 0.6027], ["Si", 0.3318, 0.6645, 0.6015], ["Si", 0.3362, 0.1685, 0.5989], ["Si", 0.5009, 0.4963, 0.602], ["Si", 0.6653, 0.8335, 0.6026], ["Si", 0.5023, 0.01, 0.602], ["Si", 0.6681, 0.336, 0.5989], ["Si", 0.8312, 0.6656, 0.6023], ["Si", 0.8297, 0.17, 0.6026], ["C", 0.1703, 0.6712, 0.5877], ["C", 0.337, 0.0033, 0.5861], ["C", 0.1646, 0.1627, 0.5879], ["C", 0.3356, 0.4997, 0.5884], ["C", 0.4995, 0.8363, 0.5899], ["C", 0.5018, 0.3353, 0.5857], ["C", 0.6656, 0.6674, 0.5884], ["C", 0.8343, 0.0017, 0.5903], ["C", 0.6682, 0.1692, 0.5864], ["C", 0.839, 0.5033, 0.5882], ["C", 0.0008, 0.8319, 0.5892], ["C", 0.0042, 0.3351, 0.5904], ["Si", 0.167, 0.6676, 0.5465], ["Si", 0.3341, 0.0004, 0.5458], ["Si", 0.1653, 0.1652, 0.5467], ["Si", 0.3339, 0.4996, 0.5468], ["Si", 0.4996, 0.834, 0.5472], ["Si", 0.5001, 0.3337, 0.5455], ["Si", 0.6661, 0.6666, 0.5469], ["Si", 0.8338, 0.0003, 0.5476], ["Si", 0.6664, 0.1666, 0.5459], ["Si", 0.8352, 0.5011, 0.5466], ["Si", 0.0, 0.833, 0.5473], ["Si", 0.0008, 0.3334, 0.5475], ["C", 0.1667, 0.5, 0.5328], ["C", 0.3333, 0.8333, 0.5328], ["C", 0.1667, 1.0, 0.5328], ["C", 0.3333, 0.3333, 0.5328], ["C", 0.5, 0.6667, 0.5328], ["C", 0.5, 0.1667, 0.5328], ["C", 0.6667, 0.5, 0.5328], ["C", 0.8333, 0.8333, 0.5328], ["C", 0.6667, 1.0, 0.5328], ["C", 0.8333, 0.3333, 0.5328], ["C", 0.0, 0.6667, 0.5328], ["C", 0.0, 0.1667, 0.5328], ["Si", 0.1667, 0.5, 0.4912], ["Si", 0.3333, 0.8333, 0.4912], ["Si", 0.1667, 1.0, 0.4912], ["Si", 0.3333, 0.3333, 0.4912], ["Si", 0.5, 0.6667, 0.4912], ["Si", 0.5, 0.1667, 0.4912], ["Si", 0.6667, 0.5, 0.4912], ["Si", 0.8333, 0.8333, 0.4912], ["Si", 0.6667, 1.0, 0.4912], ["Si", 0.8333, 0.3333, 0.4912], ["Si", 0.0, 0.6667, 0.4912], ["Si", 0.0, 0.1667, 0.4912], ["C", 0.1667, 0.6667, 0.4774], ["C", 0.3333, 0.0, 0.4774], ["C", 0.1667, 0.1667, 0.4774], ["C", 0.3333, 0.5, 0.4774], ["C", 0.5, 0.8333, 0.4774], ["C", 0.5, 0.3333, 0.4774], ["C", 0.6667, 0.6667, 0.4774], ["C", 0.8333, 0.0, 0.4774], ["C", 0.6667, 0.1667, 0.4774], ["C", 0.8333, 0.5, 0.4774], ["C", 0.0, 0.8333, 0.4774], ["C", 0.0, 0.3333, 0.4774], ["Si", 0.1667, 0.6667, 0.4359], ["Si", 0.3333, 0.0, 0.4359], ["Si", 0.1667, 0.1667, 0.4359], ["Si", 0.3333, 0.5, 0.4359], ["Si", 0.5, 0.8333, 0.4359], ["Si", 0.5, 0.3333, 0.4359], ["Si", 0.6667, 0.6667, 0.4359], ["Si", 0.8333, 0.0, 0.4359], ["Si", 0.6667, 0.1667, 0.4359], ["Si", 0.8333, 0.5, 0.4359], ["Si", 0.0, 0.8333, 0.4359], ["Si", 0.0, 0.3333, 0.4359], ["C", 1.0, 0.5, 0.4222], ["C", 0.1667, 0.8333, 0.4222], ["C", 0.0, 0.0, 0.4222], ["C", 0.1667, 0.3333, 0.4222], ["C", 0.3333, 0.6667, 0.4222], ["C", 0.3333, 0.1667, 0.4222], ["C", 0.5, 0.5, 0.4222], ["C", 0.6667, 0.8333, 0.4222], ["C", 0.5, 1.0, 0.4222], ["C", 0.6667, 0.3333, 0.4222], ["C", 0.8333, 0.6667, 0.4222], ["C", 0.8333, 0.1667, 0.4222], ["Si", 1.0, 0.5, 0.3806], ["Si", 0.1667, 0.8333, 0.3806], ["Si", 0.0, 0.0, 0.3806], ["Si", 0.1667, 0.3333, 0.3806], ["Si", 0.3333, 0.6667, 0.3806], ["Si", 0.3333, 0.1667, 0.3806], ["Si", 0.5, 0.5, 0.3806], ["Si", 0.6667, 0.8333, 0.3806], ["Si", 0.5, 1.0, 0.3806], ["Si", 0.6667, 0.3333, 0.3806], ["Si", 0.8333, 0.6667, 0.3806], ["Si", 0.8333, 0.1667, 0.3806], ["C", 0.1667, 0.6667, 0.3668], ["C", 0.3333, 0.0, 0.3668], ["C", 0.1667, 0.1667, 0.3668], ["C", 0.3333, 0.5, 0.3668], ["C", 0.5, 0.8333, 0.3668], ["C", 0.5, 0.3333, 0.3668], ["C", 0.6667, 0.6667, 0.3668], ["C", 0.8333, 0.0, 0.3668], ["C", 0.6667, 0.1667, 0.3668], ["C", 0.8333, 0.5, 0.3668], ["C", 0.0, 0.8333, 0.3668], ["C", 0.0, 0.3333, 0.3668], ["H", 0.1667, 0.6667, 0.3433], ["H", 0.3333, 0.0, 0.3433], ["H", 0.1667, 0.1667, 0.3433], ["H", 0.3333, 0.5, 0.3433], ["H", 0.5, 0.8333, 0.3433], ["H", 0.5, 0.3333, 0.3433], ["H", 0.6667, 0.6667, 0.3433], ["H", 0.8333, 0.0, 0.3433], ["H", 0.6667, 0.1667, 0.3433], ["H", 0.8333, 0.5, 0.3433], ["H", 0.0, 0.8333, 0.3433], ["H", 0.0, 0.3333, 0.3433], ["Si", 0.0065, 0.5062, 0.9972], ["Si", 0.1641, 0.8367, 0.0013], ["Si", 0.9993, 0.0009, 0.0022], ["Si", 0.1666, 0.3327, 0.9987], ["Si", 0.3368, 0.6658, 0.0005], ["Si", 0.3245, 0.1606, 0.0004], ["Si", 0.4976, 0.5017, 0.0013], ["Si", 0.6633, 0.8314, 0.0033], ["Si", 0.4915, 0.9875, 0.9972], ["Si", 0.6613, 0.3267, 0.9987], ["Si", 0.8299, 0.6665, 0.0017], ["Si", 0.8295, 0.1636, 0.999], ["C", 0.1673, 0.6697, 0.013], ["C", 0.3327, 0.9997, 0.0139], ["C", 0.1644, 0.1664, 0.015], ["C", 0.3316, 0.4972, 0.0144], ["C", 0.5002, 0.8328, 0.0153], ["C", 0.4962, 0.3309, 0.0116], ["C", 0.6647, 0.6646, 0.0158], ["C", 0.8321, 0.0002, 0.0137], ["C", 0.6616, 0.1618, 0.0118], ["C", 0.8315, 0.4973, 0.011], ["C", 0.9951, 0.831, 0.015], ["C", 0.9972, 0.3339, 0.0116], ["Si", 0.1668, 0.6672, 0.0548], ["Si", 0.3337, 0.9997, 0.0552], ["Si", 0.1665, 0.1669, 0.0557], ["Si", 0.3331, 0.4994, 0.0554], ["Si", 0.4999, 0.8336, 0.0558], ["Si", 0.4987, 0.3323, 0.0548], ["Si", 0.6659, 0.6662, 0.0565], ["Si", 0.8334, 0.0007, 0.0556], ["Si", 0.6654, 0.1653, 0.0544], ["Si", 0.8333, 0.4989, 0.0545], ["Si", 0.9991, 0.8327, 0.056], ["Si", 0.9994, 0.3337, 0.0542], ["C", 0.1667, 0.5, 0.069], ["C", 0.3333, 0.8333, 0.069], ["C", 0.1667, 1.0, 0.069], ["C", 0.3333, 0.3333, 0.069], ["C", 0.5, 0.6667, 0.069], ["C", 0.5, 0.1667, 0.069], ["C", 0.6667, 0.5, 0.069], ["C", 0.8333, 0.8333, 0.069], ["C", 0.6667, 1.0, 0.069], ["C", 0.8333, 0.3333, 0.069], ["C", 0.0, 0.6667, 0.069], ["C", 0.0, 0.1667, 0.069], ["Si", 0.1667, 0.5, 0.1106], ["Si", 0.3333, 0.8333, 0.1106], ["Si", 0.1667, 1.0, 0.1106], ["Si", 0.3333, 0.3333, 0.1106], ["Si", 0.5, 0.6667, 0.1106], ["Si", 0.5, 0.1667, 0.1106], ["Si", 0.6667, 0.5, 0.1106], ["Si", 0.8333, 0.8333, 0.1106], ["Si", 0.6667, 1.0, 0.1106], ["Si", 0.8333, 0.3333, 0.1106], ["Si", 0.0, 0.6667, 0.1106], ["Si", 0.0, 0.1667, 0.1106], ["C", 0.1667, 0.6667, 0.1244], ["C", 0.3333, 0.0, 0.1244], ["C", 0.1667, 0.1667, 0.1244], ["C", 0.3333, 0.5, 0.1244], ["C", 0.5, 0.8333, 0.1244], ["C", 0.5, 0.3333, 0.1244], ["C", 0.6667, 0.6667, 0.1244], ["C", 0.8333, 0.0, 0.1244], ["C", 0.6667, 0.1667, 0.1244], ["C", 0.8333, 0.5, 0.1244], ["C", 0.0, 0.8333, 0.1244], ["C", 0.0, 0.3333, 0.1244], ["Si", 0.1667, 0.6667, 0.1659], ["Si", 0.3333, 0.0, 0.1659], ["Si", 0.1667, 0.1667, 0.1659], ["Si", 0.3333, 0.5, 0.1659], ["Si", 0.5, 0.8333, 0.1659], ["Si", 0.5, 0.3333, 0.1659], ["Si", 0.6667, 0.6667, 0.1659], ["Si", 0.8333, 0.0, 0.1659], ["Si", 0.6667, 0.1667, 0.1659], ["Si", 0.8333, 0.5, 0.1659], ["Si", 0.0, 0.8333, 0.1659], ["Si", 0.0, 0.3333, 0.1659], ["C", 1.0, 0.5, 0.1796], ["C", 0.1667, 0.8333, 0.1796], ["C", 0.0, 0.0, 0.1796], ["C", 0.1667, 0.3333, 0.1796], ["C", 0.3333, 0.6667, 0.1796], ["C", 0.3333, 0.1667, 0.1796], ["C", 0.5, 0.5, 0.1796], ["C", 0.6667, 0.8333, 0.1796], ["C", 0.5, 1.0, 0.1796], ["C", 0.6667, 0.3333, 0.1796], ["C", 0.8333, 0.6667, 0.1796], ["C", 0.8333, 0.1667, 0.1796], ["Si", 1.0, 0.5, 0.2212], ["Si", 0.1667, 0.8333, 0.2212], ["Si", 0.0, 0.0, 0.2212], ["Si", 0.1667, 0.3333, 0.2212], ["Si", 0.3333, 0.6667, 0.2212], ["Si", 0.3333, 0.1667, 0.2212], ["Si", 0.5, 0.5, 0.2212], ["Si", 0.6667, 0.8333, 0.2212], ["Si", 0.5, 1.0, 0.2212], ["Si", 0.6667, 0.3333, 0.2212], ["Si", 0.8333, 0.6667, 0.2212], ["Si", 0.8333, 0.1667, 0.2212], ["C", 0.1667, 0.6667, 0.235], ["C", 0.3333, 0.0, 0.235], ["C", 0.1667, 0.1667, 0.235], ["C", 0.3333, 0.5, 0.235], ["C", 0.5, 0.8333, 0.235], ["C", 0.5, 0.3333, 0.235], ["C", 0.6667, 0.6667, 0.235], ["C", 0.8333, 0.0, 0.235], ["C", 0.6667, 0.1667, 0.235], ["C", 0.8333, 0.5, 0.235], ["C", 0.0, 0.8333, 0.235], ["C", 0.0, 0.3333, 0.235], ["H", 0.1667, 0.6667, 0.2585], ["H", 0.3333, 0.0, 0.2585], ["H", 0.1667, 0.1667, 0.2585], ["H", 0.3333, 0.5, 0.2585], ["H", 0.5, 0.8333, 0.2585], ["H", 0.5, 0.3333, 0.2585], ["H", 0.6667, 0.6667, 0.2585], ["H", 0.8333, 0.0, 0.2585], ["H", 0.6667, 0.1667, 0.2585], ["H", 0.8333, 0.5, 0.2585], ["H", 0.0, 0.8333, 0.2585], ["H", 0.0, 0.3333, 0.2585], ["O", 0.1331, 0.9921, 0.9195], ["O", 0.6645, 0.4508, 0.6826], ["O", 0.4793, 0.0522, 0.7638], ["P", 0.7613, 0.3996, 0.6957], ["Be", 0.7572, 0.9664, 0.8798], ["P", 0.1487, 0.9991, 0.9514], ["O", 0.013, 0.3819, 0.8667], ["O", 0.6901, 0.9961, 0.7541], ["P", 0.7697, 0.5295, 0.7466], ["O", 0.0404, 0.5318, 0.6389], ["O", 0.008, 0.993, 0.8186], ["O", 0.8298, 0.5647, 0.8637], ["Be", 0.1681, 0.8357, 0.6709], ["Be", 0.1343, 0.6278, 0.8138], ["O", 0.9197, 0.5095, 0.6971], ["O", 0.3573, 0.6667, 0.9665], ["O", 0.8217, 0.8615, 0.6794], ["P", 0.5862, 0.4035, 0.7968], ["O", 0.6459, 0.5078, 0.7675], ["O", 0.2903, 0.1321, 0.964], ["O", 0.1153, 0.1089, 0.8674], ["O", 0.8071, 0.6747, 0.9644], ["O", 0.502, 0.4657, 0.6377], ["O", 0.6711, 0.8117, 0.9665], ["Be", 0.3528, 0.312, 0.6509], ["O", 0.8147, 0.6511, 0.7257], ["O", 0.7654, 0.8478, 0.7896], ["Be", 0.6596, 0.2007, 0.6488], ["Be", 0.9152, 0.8482, 0.8009], ["Be", 0.903, 0.7928, 0.6594], ["O", 0.7951, 0.1793, 0.6373], ["O", 0.9949, 0.9707, 0.6403], ["O", 0.2687, 0.415, 0.858], ["P", 0.6695, 0.6766, 0.9541], ["O", 0.174, 0.329, 0.9646], ["O", 0.8075, 0.1332, 0.9629], ["Be", 0.5149, 0.7521, 0.7195], ["P", 0.1801, 0.59, 0.6597], ["Be", 0.8486, 0.5213, 0.8951], ["O", 0.4758, 0.5503, 0.8882], ["O", 0.6415, 0.309, 0.9619], ["O", 0.8039, 0.6498, 0.6381], ["P", 0.6564, 0.842, 0.7692], ["P", 0.1094, 0.5941, 0.9299], ["Be", 0.1498, 0.3491, 0.9316], ["O", 0.6032, 0.7308, 0.7449], ["O", 0.6475, 0.8023, 0.8749], ["O", 0.1629, 0.4646, 0.6779], ["O", 0.5841, 0.2029, 0.8645], ["O", 0.7175, 0.4039, 0.8102], ["O", 0.0157, 0.8317, 0.8717], ["O", 0.9757, 0.1746, 0.6752], ["O", 0.8606, 0.0448, 0.8555], ["P", 0.1135, 0.3901, 0.8442], ["P", 0.556, 0.7089, 0.8996], ["O", 0.4273, 0.3125, 0.8738], ["O", 0.0924, 0.743, 0.7326], ["P", 0.9605, 0.7103, 0.85], ["O", 0.2297, 0.7493, 0.9314], ["O", 0.747, 0.0131, 0.9122], ["O", 0.6491, 0.8219, 0.6387], ["O", 0.6683, 0.3429, 0.6346], ["P", 0.009, 0.0873, 0.843], ["P", 0.8331, 0.1517, 0.9291], ["O", 0.2019, 0.3202, 0.638], ["Be", 0.351, 0.0369, 0.6485], ["P", 0.4541, 0.1763, 0.8802], ["P", 0.2643, 0.122, 0.6999], ["Be", 0.1134, 0.3109, 0.6667], ["O", 0.1548, 0.6956, 0.7832], ["O", 0.1447, 0.8647, 0.966], ["O", 0.2669, 0.328, 0.9118], ["O", 0.302, 0.0162, 0.6823], ["O", 0.6747, 0.6924, 0.9207], ["O", 0.46, 0.2674, 0.7846], ["P", 0.6502, 0.2999, 0.9283], ["P", 0.3442, 0.3902, 0.8841], ["O", 0.01, 0.779, 0.679], ["O", 0.9905, 0.5838, 0.9101], ["O", 0.3312, 0.2704, 0.6844], ["O", 0.691, 0.9978, 0.6803], ["O", 0.1662, 0.5048, 0.8205], ["O", 0.0661, 0.242, 0.8276], ["Be", 0.988, 0.033, 0.6754], ["O", 0.3437, 0.172, 0.6346], ["O", 0.4727, 0.7578, 0.9169], ["O", 0.9876, 0.2275, 0.9218], ["O", 0.4704, 0.9526, 0.9629], ["O", 0.7272, 0.251, 0.6835], ["O", 0.3129, 0.0395, 0.878], ["O", 0.2107, 0.7162, 0.6785], ["O", 0.535, 0.5341, 0.9642], ["Be", 0.3857, 0.793, 0.945], ["O", 0.009, 0.8237, 0.777], ["O", 0.8599, 0.7105, 0.8249], ["O", 0.5487, 0.7316, 0.6882], ["O", 0.7586, 0.247, 0.9209], ["O", 0.0207, 0.5305, 0.9614], ["Be", 0.9715, 0.6825, 0.7064], ["O", 0.5112, 0.8365, 0.7832], ["P", 0.0505, 0.7187, 0.7643], ["Be", 0.7294, 0.5343, 0.8318], ["Be", 0.823, 0.1499, 0.6709], ["O", 0.3293, 0.1435, 0.7308], ["O", 0.311, 0.6425, 0.6375], ["Be", 0.416, 0.1575, 0.7581], ["O", 0.2144, 0.8778, 0.6363], ["O", 0.5066, 0.0523, 0.6375], ["O", 0.4954, 0.1954, 0.9165], ["O", 0.0778, 0.6844, 0.8386], ["O", 0.4455, 0.8467, 0.7295], ["O", 0.1661, 0.4965, 0.9214], ["O", 0.1012, 0.0518, 0.7003], ["Be", 0.6586, 0.4825, 0.6496], ["Be", 0.1432, 0.9897, 0.8829], ["O", 0.0153, 0.0024, 0.9657], ["P", 0.5165, 0.9404, 0.756], ["P", 0.6767, 0.8541, 0.6723], ["O", 0.7077, 0.4451, 0.9142], ["O", 0.9022, 0.5557, 0.7659], ["O", 0.5636, 0.4944, 0.82], ["O", 0.7113, 0.377, 0.7308]]}, "definitions": "The barrier for holes is the channel's valence edge less the insulator's, and that for electrons is the insulator's conduction edge less the channel's. By our own rule, the glass's valence edge passes over one filled level for every 20 anions, which in oxides usually puts it 0.2 to 0.7 eV under the highest, and with nitrogen can put it further. Its conduction edge passes over up to as many empty levels that are spread over fewer than ten atoms.", "run_times": ["r²SCAN and HSE06 on the channel's crystal (8 atoms): 8 s on 16 vCPUs (Intel Xeon).", "melt, quench and vibrations of the glass with PET-MAD, 6 runs (121 atoms): 2,097 to 3,179 s each on 4 vCPUs (AMD EPYC).", "r²SCAN relaxation of the glass in the DFT code, 6 runs (121 atoms): 246 to 462 s each on 16 vCPUs (Intel Xeon).", "levels of the glass in the DFT code, once with HSE06 and twice with dielectric-dependent PBE0, 6 runs (121 atoms): 298 to 713 s each on 16 vCPUs (Intel Xeon).", "melt and quench of the insulator on the channel with PET-MAD, 10 runs (290 atoms): 1,028 to 1,959 s each on 16 vCPUs (AMD EPYC, Intel Xeon).", "r²SCAN relaxation of the stack in the DFT code, 10 runs (386 atoms): 204 to 654 s each on 16 vCPUs (Intel Xeon)."]}